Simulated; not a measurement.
{"formula": "Ba5Nb2O9(O2)", "space_group": "C2/c", "property": "surface energy and band edges", "of": {"face": "(1 1 0)", "terminations": ["O, with 2 O at 0.71 Å beneath it as cut", "O, with O at 0.38 Å and Ba4O2 at 0.75 Å beneath it as cut"]}, "method": {"name": "r²SCAN on a slab", "program": "dft"}, "notes": ["The cut isn't flat, but goes round some atoms.", "The cut breaks 29.7 Ba–O (2.57 to 3.35 Å) and 0.9 Nb–O (1.91 Å) bonds per nm², for the two new faces together.", "The slab's two sides differ, so its energy and stress are their means, and any pair of numbers is in the order of the terminations.", "The slab is bare and stoichiometric. A learned potential (PET-OMat) chose its cut.", "The remaining notes are on the crystal's structure and ground state.", "In a wide-gap oxide of Ti, V, Nb, Ta, Mo or W, the gap in r²SCAN is typically 0 to 15% below the measured edge of absorption, by our tests."], "caution": "Some of these results are doubtful; see the notes after them.", "values": {"mean_surface_energy_J_per_m2": null, "ionisation_energy_eV": null, "electron_affinity_eV": null}, "structure": {"cell": {"a": 6.077, "b": 10.46, "c": 18.371, "beta": 91.43}, "sites": [["Ba", "4e", 0, 0.163, 0.25], ["Ba", "8f", 0.0027, 0.4992, 0.3608], ["Ba", "8f", 0.0112, 0.1641, 0.4774], ["Nb", "8f", 0.0063, 0.1672, 0.6699], ["O", "4e", 0, 0.6853, 0.25], ["O", "8f", 0.027, 0.0064, 0.6235], ["O", "8f", 0.1056, 0.4635, 0.5009], ["O", "8f", 0.208, 0.2436, 0.8928], ["O", "8f", 0.2201, 0.0964, 0.7572], ["O", "8f", 0.2413, 0.2563, 0.3722]], "relaxed_in": "r²SCAN", "starting_structure": "a calculated one from the Alexandria database", "slab": {"atoms": 108, "thickness_A": 15.8, "surface_cell": {"a": 6.05, "b": 18.37, "gamma": 90.7}}}, "ground_state": {"method": "r²SCAN", "program": "dft", "energy_above_hull_meV_per_atom": 0, "magnetic_order": "none"}, "notes_on_the_results": {"notes": ["As cut, the slab has an electric field inside, from a polar cut or from charge that passes between its sides, and it wasn't relaxed. Another termination of this face needn't have one. Such a field tilts a slab's levels, and makes its energy depend on its thickness. So its figures are unreliable, and none is given as a value."], "on_the_method": {"known_error": "None applies, since it gives no value."}}, "run_times": {"this_property": ["The learned potential PET-OMat, first guess at the structure, which DFT may not use (36 atoms): 10 s on 4 vCPUs (AMD EPYC).", "The learned potential PET-OMat, screening and relaxations of candidate slabs, 4 runs: from 2.1 min (at most 128 atoms, 1 face) to 19 min (at most 128 atoms, 12 faces) on 16 vCPUs, summing to 31 min.", "r²SCAN relaxation in a fixed cell (72 atoms, 6 k-points, cell with vacuum, 8 steps): 70 s on 16 vCPUs (AMD EPYC).", "r²SCAN single point, 2 runs (72 atoms): 51 s (16 k-points) and 2.7 min (8 k-points, cell with vacuum) on 4 vCPUs (Intel Xeon).", "r²SCAN single point (36 atoms, 351 k-points): 80 s on 16 vCPUs (AMD EPYC).", "r²SCAN relaxation in a fixed cell, 7 runs (cell with vacuum): from 95 s (108 atoms, 3 k-points, 9 steps) to 8.8 min (144 atoms, 12 k-points, 7 steps) on 16 vCPUs (Intel Xeon), summing to 28 min.", "r²SCAN single point, 12 runs: from 9 s (36 atoms, 40 k-points) to 14 min (108 atoms, 27 k-points, cell with vacuum) on 16 vCPUs, summing to 41 min.", "r²SCAN single point with band energies, 2 runs (cell with vacuum): 5.0 min (108 atoms, 27 k-points, bands at 11 k-points) and 5.8 min (144 atoms, 8 k-points, bands at 17 k-points) on 16 vCPUs (Intel Xeon).", "r²SCAN single point with band energies, 2 runs (36 atoms, bands at 1 k-point): 18 s (9 k-points) and 23 s (12 k-points) on 4 vCPUs (Intel Xeon).", "HSE06 single point with band energies (36 atoms, 9 k-points, bands at 1 k-point): 34 s on 16 vCPUs (Intel Xeon).", "HSE06 single point, 3 runs (cell with vacuum): from 3.0 min (72 atoms, 4 k-points) to 47 min (108 atoms, 8 k-points) on 16 vCPUs (Intel Xeon), summing to 78 min.", "Together these used 51 vCPU-hours.", "These runs were for 4 cuts of its faces together."]}}